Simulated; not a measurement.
{"formula": "Ba2LaGeSe5", "space_group": "Cmc2_1", "property": "band gap", "method": {"name": "HSE06, without phonons or spin–orbit coupling", "program": "dft", "known_error": "In our tests HSE06 closed several narrow gaps, of up to 0.3 eV, and an optical one of 0.75 eV. A zero can also be false where the real crystal has a lower symmetry."}, "notes": ["The calculation keeps the crystal's symmetry, so it could miss a gap that needs orbitals or charges to order, or atoms to pair."], "structure": {"cell": {"a": 4.541, "b": 18.652, "c": 13.04}, "sites": [["Ba", "4a", 0, 0.1172, 0], ["Ba", "4a", 0, 0.1231, 0.3526], ["La", "4a", 0, 0.2007, 0.659], ["Ge", "4a", 0, 0.4489, 0.2575], ["Se", "4a", 0, 0.0336, 0.68], ["Se", "4a", 0, 0.2993, 0.0114], ["Se", "4a", 0, 0.3208, 0.3182], ["Se", "4a", 0, 0.3542, 0.676], ["Se", "4a", 0, 0.4965, 0.9229]], "relaxed_in": "r²SCAN+rVV10", "starting_structure": "a calculated one from the Alexandria database"}, "values": {"band_gap_eV": 0.0}, "ground_state": {"method": "r²SCAN+rVV10", "program": "dft", "energy_above_hull_meV_per_atom": 39, "band_gap_eV": 0.0, "magnetic_order": "none"}, "run_times": {"this_property": ["HSE06 single point with band energies (18 atoms, 24 k-points, bands at 7 k-points): 53 s on 32 vCPUs (AMD EPYC)."]}}